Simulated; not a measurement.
{"material": "amorphous Si₀.₇Zr₀.₃O₁.₄₅N₀.₃₆ on InP", "family": "amorphous insulators on silicon, germanium and other cubic channels", "design": {"channel": "InP", "host": "Si", "guest": "Zr", "share": 0.3, "nitrogen": 0.2}, "what": "one periodic stack of amorphous Si₀.₇Zr₀.₃O₁.₄₅N₀.₃₆ and InP(001), with two interfaces", "formula": "In48Zr17N22O91P40Si39", "method": "A stack is periodic, with two abrupt interfaces on InP(001), and has no native oxide, interlayer, hydrogen or fixed charge. Both of the channel's faces end in In. The insulator has just enough extra anions to take the electrons of the faces' cut bonds. The insulator was melted and quenched between the faces by the learned potential PET-MAD, with every mass set to 25 u, under restraints that keep the channel whole, its back bonds free of anions, the anions apart and the film unpolarised. Then r²SCAN relaxed it for up to about eight steps at one k-point, with the channel's inner planes held, and lined up the two sides by the potentials at their atoms. The insulator's edges are medians over 6 cells of the glass alone, which PET-MAD quenched and r²SCAN relaxed. They are from PBE0 with 1/ε∞ of exact exchange, in one snapshot of PET-MAD's zero-point and 300 K vibrations. The channel's edges are HSE06's at r²SCAN's lattice, with the valence edge raised as spin–orbit coupling raises r²SCAN's. The code is our DFT code, but for the channel's lattice and spin–orbit shift and the glass's ε∞, which are VASP's.", "check_against_measurements": {"summary": "This method failed its check, against internal photoemission from one group on 12 channels and photoemission from seven groups on silicon. Between channels, a change in the insulator's conduction edge over the channel's valence edge was 0.68 eV off (root mean square), where 0.5 was allowed and predicting no change gives 0.70. A change of insulator was 0.69 eV off for electrons, against 0.64, and 0.87 for holes, against 0.92. Without silica, both were about twice as far off as predicting no change. Against internal photoemission, the conduction edges of insulators other than silica lay 0.5 eV too low on silicon, on average, and 0.5 eV too high on germanium. Barriers for holes were 0.7 eV too high on average, and Al₂O₃'s and HfO₂'s on silicon 0.9 to 2.3 eV too high. Nine of the alloy channels weren't compared, SiGe among them. The channel's gap, which the barrier for electrons subtracts, is unchecked, as are the density, the permittivity and the bonds.", "properties": {}}, "caveats": ["The potential feels no long-range field, and it sets where the ions near the interface end up, and so the interface's dipole. Melting eight pairs again in r²SCAN moved their mean barriers by up to 0.7 eV, and the standard errors leave that out.", "A stack has a gap if r²SCAN gives it over 0.3 eV at its one k-point. The others are averaged in, and the mean is unsound if they are the majority.", "By our own rule, a cell is partly crystallised if its cations' strongest Bragg peak is over half a perfect crystal's. Glassy ones have 0.15 to 0.4 of it, and some lie between.", "The hybrid's gaps of these glasses can miss those of real films by about 2 eV either way. Silica's is 9.9 eV against a measured 8.9 (Afanas'ev and Stesmans, 2000)."], "this_stack": {"electron_barrier_ev": 3.84, "hole_barrier_ev": 1.319, "r2scan_gap_at_one_k_point_ev": 0.092}, "mean_of_all_stacks": {"electron_barrier_ev": 3.283, "hole_barrier_ev": 1.877, "percent_with_a_gap": 70.0}, "partly_crystallised": false, "strongest_bragg_peak_of_the_cations": 0.157, "mean_atom_of_the_channel_faces": {"bonds_to_insulator_anions": 2.312, "bonds_to_insulator_cations": 0.438, "bonds_along_the_face": 0.0, "share_with_under_four_bonds": 0.062}, "largest_force_left_ev_angstrom": 0.09, "quench_ps": 13.8, "structure_from_learned_potential": {"lattice_angstrom": [[11.81, 0.0, 0.0], [0.0, 11.81, 0.0], [0.0, 0.0, 33.927]], "sites_fractional": [["In", 0.0642, 0.017, 0.4497], ["In", 0.2581, 0.2658, 0.4375], ["In", 0.0124, 0.5464, 0.4337], ["In", 0.2562, 0.7496, 0.4086], ["In", 0.479, 0.0064, 0.4296], ["In", 0.8017, 0.2691, 0.4325], ["In", 0.4886, 0.5173, 0.4444], ["In", 0.7095, 0.7506, 0.4359], ["P", 0.1242, 0.3918, 0.3955], ["P", 0.3672, 0.1388, 0.3888], ["P", 0.1238, 0.8978, 0.3876], ["P", 0.3939, 0.6127, 0.3854], ["P", 0.6358, 0.3859, 0.3999], ["P", 0.9004, 0.1186, 0.3935], ["P", 0.6233, 0.8936, 0.3898], ["P", 0.8583, 0.6347, 0.3919], ["In", 0.0061, 0.2563, 0.3493], ["In", 0.2548, 0.0084, 0.3444], ["In", 0.9947, 0.7532, 0.3488], ["In", 0.2472, 0.4959, 0.3464], ["In", 0.511, 0.2601, 0.3502], ["In", 0.7624, 0.0128, 0.3482], ["In", 0.5108, 0.7589, 0.3458], ["In", 0.7514, 0.5002, 0.3482], ["P", 0.125, 0.125, 0.3046], ["P", 0.375, 0.375, 0.3046], ["P", 0.125, 0.625, 0.3046], ["P", 0.375, 0.875, 0.3046], ["P", 0.625, 0.125, 0.3046], ["P", 0.875, 0.375, 0.3046], ["P", 0.625, 0.625, 0.3046], ["P", 0.875, 0.875, 0.3046], ["In", 0.0, 0.0, 0.2611], ["In", 0.25, 0.25, 0.2611], ["In", 0.0, 0.5, 0.2611], ["In", 0.25, 0.75, 0.2611], ["In", 0.5, 0.0, 0.2611], ["In", 0.75, 0.25, 0.2611], ["In", 0.5, 0.5, 0.2611], ["In", 0.75, 0.75, 0.2611], ["P", 0.125, 0.375, 0.2176], ["P", 0.375, 0.125, 0.2176], ["P", 0.125, 0.875, 0.2176], ["P", 0.375, 0.625, 0.2176], ["P", 0.625, 0.375, 0.2176], ["P", 0.875, 0.125, 0.2176], ["P", 0.625, 0.875, 0.2176], ["P", 0.875, 0.625, 0.2176], ["In", 0.0, 0.25, 0.174], ["In", 0.25, 0.0, 0.174], ["In", 0.0, 0.75, 0.174], ["In", 0.25, 0.5, 0.174], ["In", 0.5, 0.25, 0.174], ["In", 0.75, 0.0, 0.174], ["In", 0.5, 0.75, 0.174], ["In", 0.75, 0.5, 0.174], ["P", 0.125, 0.125, 0.1305], ["P", 0.375, 0.375, 0.1305], ["P", 0.125, 0.625, 0.1305], ["P", 0.375, 0.875, 0.1305], ["P", 0.625, 0.125, 0.1305], ["P", 0.875, 0.375, 0.1305], ["P", 0.625, 0.625, 0.1305], ["P", 0.875, 0.875, 0.1305], ["In", 0.9966, 0.0044, 0.0899], ["In", 0.2474, 0.2543, 0.0837], ["In", 0.0021, 0.493, 0.0837], ["In", 0.2468, 0.7528, 0.09], ["In", 0.5009, 0.0032, 0.0879], ["In", 0.7473, 0.2525, 0.085], ["In", 0.5094, 0.4893, 0.0881], ["In", 0.7529, 0.743, 0.0863], ["P", 0.1211, 0.3651, 0.0321], ["P", 0.3771, 0.1221, 0.039], ["P", 0.1205, 0.8787, 0.0495], ["P", 0.3741, 0.6174, 0.0523], ["P", 0.619, 0.3682, 0.0371], ["P", 0.8891, 0.1339, 0.044], ["P", 0.6305, 0.8815, 0.0467], ["P", 0.8669, 0.6069, 0.0388], ["In", 0.0241, 0.1817, 0.9844], ["In", 0.2457, 0.9872, 0.0021], ["In", 0.9941, 0.7539, 0.0074], ["In", 0.2383, 0.5269, 0.0028], ["In", 0.4769, 0.2563, 0.9915], ["In", 0.7858, 0.9879, 0.0056], ["In", 0.4822, 0.7588, 0.0138], ["In", 0.7594, 0.4687, 0.9867], ["O", 0.3888, 0.1713, 0.6097], ["O", 0.9824, 0.5325, 0.4914], ["N", 0.0697, 0.133, 0.8339], ["Si", 0.6321, 0.2172, 0.8663], ["O", 0.9719, 0.5792, 0.6654], ["O", 0.9924, 0.7855, 0.8311], ["Si", 0.7415, 0.1756, 0.6148], ["Zr", 0.885, 0.7217, 0.657], ["O", 0.7844, 0.5894, 0.9372], ["O", 0.923, 0.2583, 0.4813], ["O", 0.9243, 0.4394, 0.903], ["O", 0.3287, 0.827, 0.9886], ["O", 0.833, 0.2503, 0.716], ["O", 0.5031, 0.1324, 0.478], ["O", 0.1128, 0.9006, 0.7789], ["O", 0.4645, 0.7702, 0.7041], ["O", 0.142, 0.6825, 0.981], ["Si", 0.8008, 0.5756, 0.7435], ["O", 0.7007, 0.961, 0.9531], ["Si", 0.4963, 0.4358, 0.5574], ["N", 0.1402, 0.1681, 0.4686], ["O", 0.4559, 0.7177, 0.8834], ["O", 0.8399, 0.8638, 0.5365], ["N", 0.5536, 0.6901, 0.4676], ["Si", 0.437, 0.8651, 0.7404], ["Si", 0.3051, 0.4621, 0.6141], ["Si", 0.0227, 0.599, 0.53], ["Si", 0.9747, 0.4053, 0.8598], ["Si", 0.0895, 0.3885, 0.5697], ["Zr", 0.9528, 0.9712, 0.8263], ["Si", 0.1061, 0.1196, 0.653], ["Si", 0.8722, 0.9034, 0.7245], ["Zr", 0.633, 0.6332, 0.9166], ["Si", 0.0163, 0.5436, 0.7082], ["O", 0.7766, 0.1173, 0.6561], ["O", 0.8338, 0.3223, 0.9681], ["Si", 0.4937, 0.1718, 0.5801], ["O", 0.8785, 0.8799, 0.7724], ["O", 0.8939, 0.0066, 0.4818], ["N", 0.7009, 0.6512, 0.5429], ["Si", 0.6632, 0.6573, 0.8204], ["Si", 0.8428, 0.3874, 0.5927], ["O", 0.8307, 0.9531, 0.864], ["O", 0.9244, 0.6763, 0.5476], ["O", 0.0541, 0.5177, 0.5657], ["Si", 0.441, 0.7835, 0.4908], ["O", 0.7946, 0.4383, 0.7476], ["O", 0.5117, 0.1513, 0.872], ["Zr", 0.3808, 0.8828, 0.8822], ["O", 0.6565, 0.1355, 0.7506], ["O", 0.601, 0.4641, 0.949], ["O", 0.1493, 0.5856, 0.7138], ["O", 0.3004, 0.2363, 0.8632], ["O", 0.6109, 0.152, 0.6042], ["Si", 0.8124, 0.7448, 0.5598], ["O", 0.8803, 0.0352, 0.716], ["Si", 0.4405, 0.6014, 0.8585], ["O", 0.4687, 0.7193, 0.5325], ["Si", 0.5755, 0.6366, 0.5165], ["O", 0.4069, 0.3532, 0.4576], ["Si", 0.3936, 0.1832, 0.8938], ["O", 0.8887, 0.0923, 0.9481], ["O", 0.194, 0.3875, 0.5992], ["O", 0.1568, 0.0843, 0.9632], ["O", 0.3007, 0.7755, 0.4776], ["N", 0.8305, 0.1363, 0.5775], ["N", 0.9408, 0.6099, 0.7451], ["O", 0.4329, 0.9929, 0.7245], ["N", 0.4405, 0.2866, 0.931], ["O", 0.8543, 0.7863, 0.4649], ["Si", 0.8728, 0.1458, 0.689], ["N", 0.2396, 0.8495, 0.844], ["N", 0.4769, 0.9192, 0.485], ["Zr", 0.6372, 0.7427, 0.7252], ["Si", 0.9561, 0.2058, 0.8149], ["Zr", 0.0119, 0.7586, 0.7709], ["Si", 0.6144, 0.8646, 0.9378], ["O", 0.7289, 0.1708, 0.8952], ["O", 0.751, 0.6235, 0.7002], ["N", 0.0411, 0.9654, 0.8913], ["O", 0.3738, 0.4734, 0.5716], ["O", 0.7312, 0.608, 0.8608], ["Si", 0.7174, 0.1189, 0.7934], ["O", 0.4733, 0.0621, 0.5515], ["N", 0.0624, 0.8674, 0.4885], ["O", 0.1377, 0.6746, 0.5232], ["O", 0.4863, 0.5142, 0.8934], ["N", 0.3003, 0.583, 0.638], ["Si", 0.9146, 0.8721, 0.495], ["O", 0.11, 0.3882, 0.8543], ["O", 0.477, 0.9172, 0.8375], ["Zr", 0.3107, 0.6702, 0.6847], ["O", 0.2425, 0.8015, 0.9209], ["Zr", 0.81, 0.1256, 0.5158], ["O", 0.1347, 0.677, 0.4459], ["Si", 0.5337, 0.0294, 0.5106], ["O", 0.1788, 0.4505, 0.7765], ["O", 0.0148, 0.8047, 0.6353], ["O", 0.7059, 0.2409, 0.4844], ["N", 0.5071, 0.2911, 0.55], ["O", 0.6123, 0.3481, 0.8807], ["O", 0.3224, 0.0647, 0.9035], ["N", 0.56, 0.8469, 0.7656], ["Si", 0.9701, 0.1756, 0.5809], ["O", 0.6935, 0.7941, 0.9071], ["O", 0.4957, 0.9179, 0.9264], ["O", 0.3676, 0.3686, 0.642], ["O", 0.3189, 0.5599, 0.8445], ["O", 0.07, 0.1188, 0.6055], ["O", 0.3234, 0.8344, 0.7651], ["O", 0.2848, 0.0302, 0.7991], ["N", 0.7084, 0.6433, 0.7734], ["O", 0.7962, 0.7579, 0.6066], ["O", 0.2005, 0.7907, 0.6814], ["Zr", 0.5444, 0.2974, 0.4912], ["Si", 0.3481, 0.2353, 0.6501], ["Si", 0.2617, 0.7307, 0.9612], ["O", 0.7727, 0.4106, 0.5502], ["O", 0.2174, 0.2013, 0.6578], ["Zr", 0.153, 0.5458, 0.8389], ["O", 0.9928, 0.1841, 0.671], ["O", 0.6688, 0.2225, 0.8209], ["N", 0.5384, 0.4931, 0.5109], ["O", 0.0409, 0.2299, 0.92], ["Si", 0.0855, 0.8621, 0.6727], ["O", 0.3429, 0.5901, 0.7403], ["O", 0.5907, 0.4925, 0.5867], ["Zr", 0.8732, 0.9275, 0.9189], ["O", 0.0017, 0.1439, 0.5343], ["O", 0.9042, 0.2877, 0.8526], ["N", 0.8603, 0.1104, 0.8], ["N", 0.9766, 0.3084, 0.7803], ["Si", 0.5895, 0.8923, 0.8118], ["O", 0.581, 0.7432, 0.9632], ["O", 0.3325, 0.6132, 0.9591], ["O", 0.4158, 0.2169, 0.7786], ["O", 0.8138, 0.5222, 0.6055], ["O", 0.4346, 0.2081, 0.6857], ["O", 0.6632, 0.0051, 0.8116], ["Zr", 0.135, 0.1101, 0.8931], ["O", 0.6606, 0.7899, 0.8311], ["Si", 0.2407, 0.9, 0.7969], ["O", 0.8995, 0.8737, 0.9799], ["Si", 0.0504, 0.2331, 0.5001], ["Si", 0.0982, 0.3471, 0.7562], ["O", 0.7642, 0.3109, 0.6213], ["O", 0.9396, 0.7636, 0.9108], ["O", 0.1142, 0.3326, 0.5255], ["O", 0.6691, 0.0314, 0.5159], ["Si", 0.53, 0.3957, 0.915], ["N", 0.1201, 0.9956, 0.6726], ["N", 0.9805, 0.822, 0.7075], ["Zr", 0.8969, 0.6135, 0.8883], ["Zr", 0.1051, 0.8052, 0.8803], ["Si", 0.2191, 0.5708, 0.7555], ["O", 0.759, 0.8472, 0.7032], ["O", 0.9537, 0.5236, 0.8357], ["Zr", 0.2692, 0.1897, 0.8041], ["Si", 0.7158, 0.5265, 0.5701], ["N", 0.9704, 0.3218, 0.587], ["N", 0.019, 0.4016, 0.7177], ["O", 0.1848, 0.2442, 0.7562], ["Zr", 0.8644, 0.2456, 0.9185], ["O", 0.5359, 0.6005, 0.8241], ["Zr", 0.4933, 0.1447, 0.7346], ["Si", 0.1536, 0.7562, 0.4861], ["O", 0.1587, 0.6547, 0.788], ["O", 0.0897, 0.6257, 0.8843], ["Si", 0.8955, 0.3484, 0.7401]]}, "structure_after_r2scan": {"lattice_angstrom": [[11.81, 0.0, 0.0], [0.0, 11.81, 0.0], [0.0, 0.0, 33.927]], "sites_fractional": [["In", 0.0652, 0.0065, 0.4524], ["In", 0.2562, 0.2593, 0.4386], ["In", 0.0109, 0.5444, 0.4352], ["In", 0.2591, 0.7476, 0.4109], ["In", 0.4785, 0.9999, 0.4308], ["In", 0.8024, 0.2658, 0.4345], ["In", 0.4903, 0.5088, 0.4453], ["In", 0.7091, 0.7447, 0.4377], ["P", 0.1238, 0.3895, 0.3964], ["P", 0.3677, 0.1348, 0.3898], ["P", 0.1253, 0.8943, 0.3888], ["P", 0.3942, 0.6095, 0.3865], ["P", 0.6373, 0.3842, 0.4003], ["P", 0.9, 0.115, 0.3946], ["P", 0.625, 0.8902, 0.3911], ["P", 0.8579, 0.6325, 0.3926], ["In", 0.0038, 0.2539, 0.3504], ["In", 0.254, 0.0072, 0.345], ["In", 0.9941, 0.7519, 0.3496], ["In", 0.2462, 0.4951, 0.3472], ["In", 0.5109, 0.2588, 0.3512], ["In", 0.762, 0.0124, 0.3489], ["In", 0.5099, 0.7575, 0.3468], ["In", 0.7506, 0.499, 0.3485], ["P", 0.125, 0.125, 0.3046], ["P", 0.375, 0.375, 0.3046], ["P", 0.125, 0.625, 0.3046], ["P", 0.375, 0.875, 0.3046], ["P", 0.625, 0.125, 0.3046], ["P", 0.875, 0.375, 0.3046], ["P", 0.625, 0.625, 0.3046], ["P", 0.875, 0.875, 0.3046], ["In", 0.0, 0.0, 0.2611], ["In", 0.25, 0.25, 0.2611], ["In", 0.0, 0.5, 0.2611], ["In", 0.25, 0.75, 0.2611], ["In", 0.5, 0.0, 0.2611], ["In", 0.75, 0.25, 0.2611], ["In", 0.5, 0.5, 0.2611], ["In", 0.75, 0.75, 0.2611], ["P", 0.125, 0.375, 0.2176], ["P", 0.375, 0.125, 0.2176], ["P", 0.125, 0.875, 0.2176], ["P", 0.375, 0.625, 0.2176], ["P", 0.625, 0.375, 0.2176], ["P", 0.875, 0.125, 0.2176], ["P", 0.625, 0.875, 0.2176], ["P", 0.875, 0.625, 0.2176], ["In", 0.0, 0.25, 0.174], ["In", 0.25, 0.0, 0.174], ["In", 0.0, 0.75, 0.174], ["In", 0.25, 0.5, 0.174], ["In", 0.5, 0.25, 0.174], ["In", 0.75, 0.0, 0.174], ["In", 0.5, 0.75, 0.174], ["In", 0.75, 0.5, 0.174], ["P", 0.125, 0.125, 0.1305], ["P", 0.375, 0.375, 0.1305], ["P", 0.125, 0.625, 0.1305], ["P", 0.375, 0.875, 0.1305], ["P", 0.625, 0.125, 0.1305], ["P", 0.875, 0.375, 0.1305], ["P", 0.625, 0.625, 0.1305], ["P", 0.875, 0.875, 0.1305], ["In", 0.9955, 0.0049, 0.0894], ["In", 0.2466, 0.2538, 0.0836], ["In", 0.0009, 0.4942, 0.0836], ["In", 0.2458, 0.754, 0.0898], ["In", 0.4999, 0.0029, 0.0875], ["In", 0.7454, 0.254, 0.0851], ["In", 0.5101, 0.4887, 0.0881], ["In", 0.7513, 0.7443, 0.0856], ["P", 0.1173, 0.3629, 0.0332], ["P", 0.3723, 0.1185, 0.0391], ["P", 0.1177, 0.8778, 0.0493], ["P", 0.3717, 0.615, 0.0537], ["P", 0.6164, 0.3669, 0.036], ["P", 0.8854, 0.1354, 0.045], ["P", 0.6272, 0.8813, 0.0458], ["P", 0.8616, 0.6041, 0.0392], ["In", 0.0093, 0.1892, 0.9845], ["In", 0.238, 0.988, 0.0002], ["In", 0.988, 0.7515, 0.0084], ["In", 0.2338, 0.5238, 0.005], ["In", 0.4728, 0.2519, 0.9915], ["In", 0.7806, 0.9941, 0.0041], ["In", 0.4767, 0.7563, 0.0139], ["In", 0.7596, 0.4599, 0.986], ["O", 0.3868, 0.1629, 0.611], ["O", 0.9809, 0.5237, 0.4927], ["N", 0.0548, 0.1226, 0.8352], ["Si", 0.6071, 0.2139, 0.8653], ["O", 0.9576, 0.5756, 0.6678], ["O", 0.9747, 0.7699, 0.8352], ["Si", 0.7406, 0.1616, 0.6155], ["Zr", 0.8747, 0.7194, 0.6596], ["O", 0.7765, 0.5807, 0.9388], ["O", 0.9213, 0.2474, 0.4838], ["O", 0.9075, 0.4304, 0.903], ["O", 0.3207, 0.8236, 0.9912], ["O", 0.8203, 0.2389, 0.7162], ["O", 0.4991, 0.124, 0.4799], ["O", 0.0963, 0.8887, 0.7845], ["O", 0.4499, 0.76, 0.7067], ["O", 0.1372, 0.6768, 0.9847], ["Si", 0.7861, 0.5653, 0.7453], ["O", 0.695, 0.9449, 0.9532], ["Si", 0.4944, 0.4253, 0.5593], ["N", 0.1388, 0.1603, 0.4696], ["O", 0.4384, 0.7111, 0.8848], ["O", 0.8377, 0.8522, 0.5372], ["N", 0.5543, 0.6812, 0.4692], ["Si", 0.421, 0.8531, 0.7432], ["Si", 0.3009, 0.4511, 0.6163], ["Si", 0.0224, 0.5885, 0.5318], ["Si", 0.9591, 0.395, 0.8601], ["Si", 0.0886, 0.3767, 0.571], ["Zr", 0.9411, 0.9614, 0.8277], ["Si", 0.1008, 0.1088, 0.6558], ["Si", 0.8621, 0.8949, 0.7276], ["Zr", 0.6245, 0.6181, 0.9173], ["Si", 0.0016, 0.5351, 0.71], ["O", 0.7758, 0.1006, 0.6563], ["O", 0.8468, 0.3146, 0.9715], ["Si", 0.4921, 0.1618, 0.5815], ["O", 0.8653, 0.8688, 0.7755], ["O", 0.8942, 0.9948, 0.4827], ["N", 0.7022, 0.6373, 0.5436], ["Si", 0.6484, 0.6436, 0.8223], ["Si", 0.8415, 0.3726, 0.5932], ["O", 0.8206, 0.9497, 0.8671], ["O", 0.9261, 0.6676, 0.5497], ["O", 0.0535, 0.5061, 0.567], ["Si", 0.4429, 0.7745, 0.4925], ["O", 0.7791, 0.4277, 0.7477], ["O", 0.4941, 0.1366, 0.8725], ["Zr", 0.3707, 0.875, 0.8844], ["O", 0.6427, 0.1174, 0.7522], ["O", 0.6055, 0.4374, 0.9445], ["O", 0.1349, 0.5756, 0.7159], ["O", 0.2791, 0.2166, 0.8662], ["O", 0.6093, 0.1407, 0.6054], ["Si", 0.8113, 0.7334, 0.5609], ["O", 0.8734, 0.0265, 0.7189], ["Si", 0.425, 0.5923, 0.8619], ["O", 0.4711, 0.7112, 0.5343], ["Si", 0.575, 0.6254, 0.5181], ["O", 0.4075, 0.3451, 0.4579], ["Si", 0.3789, 0.1698, 0.896], ["O", 0.8695, 0.0879, 0.9492], ["O", 0.1926, 0.3739, 0.6005], ["O", 0.1423, 0.0876, 0.9643], ["O", 0.302, 0.7655, 0.4798], ["N", 0.8294, 0.1234, 0.5778], ["N", 0.9265, 0.5987, 0.7477], ["O", 0.4144, 0.982, 0.7284], ["N", 0.4275, 0.276, 0.9316], ["O", 0.8575, 0.7743, 0.4659], ["Si", 0.8671, 0.1342, 0.6904], ["N", 0.2287, 0.8359, 0.8472], ["N", 0.4776, 0.91, 0.4859], ["Zr", 0.6234, 0.7335, 0.7266], ["Si", 0.9416, 0.195, 0.8157], ["Zr", 0.9965, 0.7449, 0.7739], ["Si", 0.6072, 0.8492, 0.9385], ["O", 0.6988, 0.1929, 0.8999], ["O", 0.7376, 0.6162, 0.7026], ["N", 0.0318, 0.9558, 0.8938], ["O", 0.3735, 0.4636, 0.5746], ["O", 0.7209, 0.5951, 0.8621], ["Si", 0.7048, 0.1026, 0.7947], ["O", 0.4721, 0.0516, 0.553], ["N", 0.0636, 0.8567, 0.4908], ["O", 0.1389, 0.6611, 0.5242], ["O", 0.4678, 0.5121, 0.8998], ["N", 0.2892, 0.573, 0.6395], ["Si", 0.9155, 0.8606, 0.4965], ["O", 0.0947, 0.3774, 0.8556], ["O", 0.4643, 0.91, 0.8394], ["Zr", 0.2983, 0.6577, 0.6866], ["O", 0.2289, 0.7977, 0.9243], ["Zr", 0.8104, 0.1151, 0.5163], ["O", 0.1365, 0.671, 0.4468], ["Si", 0.5322, 0.0202, 0.512], ["O", 0.1628, 0.4389, 0.7781], ["O", 0.0034, 0.8028, 0.639], ["O", 0.703, 0.2306, 0.4845], ["N", 0.5051, 0.2806, 0.5511], ["O", 0.5657, 0.3446, 0.8717], ["O", 0.3123, 0.0519, 0.9088], ["N", 0.5443, 0.8331, 0.7681], ["Si", 0.9693, 0.1617, 0.5821], ["O", 0.683, 0.7785, 0.9072], ["O", 0.4863, 0.9024, 0.9297], ["O", 0.3629, 0.3585, 0.6447], ["O", 0.3046, 0.5474, 0.8477], ["O", 0.0654, 0.1044, 0.6081], ["O", 0.3077, 0.8212, 0.7682], ["O", 0.2701, 0.0178, 0.8029], ["N", 0.6929, 0.6321, 0.7752], ["O", 0.7905, 0.7476, 0.6074], ["O", 0.189, 0.779, 0.685], ["Zr", 0.542, 0.2879, 0.4924], ["Si", 0.3434, 0.2247, 0.6515], ["Si", 0.2544, 0.7269, 0.9637], ["O", 0.7706, 0.3951, 0.5506], ["O", 0.213, 0.1903, 0.6592], ["Zr", 0.1394, 0.5347, 0.8404], ["O", 0.9875, 0.1753, 0.6733], ["O", 0.6555, 0.2069, 0.8217], ["N", 0.5349, 0.4836, 0.5128], ["O", 0.026, 0.2211, 0.9196], ["Si", 0.0765, 0.8548, 0.677], ["O", 0.3301, 0.5745, 0.7424], ["O", 0.5914, 0.4803, 0.5879], ["Zr", 0.867, 0.9184, 0.9208], ["O", 0.004, 0.1312, 0.5356], ["O", 0.889, 0.2767, 0.8535], ["N", 0.8471, 0.098, 0.8015], ["N", 0.9604, 0.2984, 0.7813], ["Si", 0.5758, 0.8792, 0.8138], ["O", 0.5774, 0.728, 0.9647], ["O", 0.3268, 0.6109, 0.9614], ["O", 0.3989, 0.2044, 0.7812], ["O", 0.814, 0.5071, 0.6056], ["O", 0.4289, 0.1947, 0.6872], ["O", 0.6545, 0.9884, 0.8138], ["Zr", 0.1238, 0.102, 0.8944], ["O", 0.6429, 0.7755, 0.8337], ["Si", 0.2267, 0.8875, 0.8003], ["O", 0.8992, 0.8783, 0.9831], ["Si", 0.0499, 0.223, 0.5019], ["Si", 0.082, 0.3366, 0.757], ["O", 0.7642, 0.2965, 0.6223], ["O", 0.9309, 0.7539, 0.9153], ["O", 0.1143, 0.3224, 0.5267], ["O", 0.668, 0.0232, 0.5166], ["Si", 0.5136, 0.3849, 0.9133], ["N", 0.1132, 0.987, 0.6769], ["N", 0.9705, 0.8128, 0.7116], ["Zr", 0.8879, 0.6075, 0.8887], ["Zr", 0.0944, 0.7945, 0.8829], ["Si", 0.2054, 0.5585, 0.7571], ["O", 0.7481, 0.84, 0.7064], ["O", 0.9418, 0.515, 0.8366], ["Zr", 0.2504, 0.1775, 0.8052], ["Si", 0.7161, 0.5123, 0.5705], ["N", 0.9696, 0.3085, 0.5876], ["N", 0.0038, 0.3929, 0.7187], ["O", 0.1675, 0.2324, 0.7572], ["Zr", 0.85, 0.2396, 0.9191], ["O", 0.5229, 0.5849, 0.8285], ["Zr", 0.4791, 0.1325, 0.7373], ["Si", 0.1552, 0.7457, 0.4881], ["O", 0.1463, 0.6432, 0.7899], ["O", 0.0769, 0.6143, 0.8866], ["Si", 0.8804, 0.3381, 0.7405]]}, "definitions": "The barrier for holes is the channel's valence edge less the insulator's, and that for electrons is the insulator's conduction edge less the channel's. By our own rule, the glass's valence edge passes over one filled level for every 20 anions, which in oxides usually puts it 0.2 to 0.7 eV under the highest, and with nitrogen can put it further. Its conduction edge passes over up to as many empty levels that are spread over fewer than ten atoms.", "run_times": ["r²SCAN and HSE06 on the channel's crystal in our DFT code (8 atoms): 28 s on 16 vCPUs (AMD EPYC).", "melt, quench and vibrations of the glass with PET-MAD, 6 runs (113 atoms): 938 to 1,040 s each on 4 vCPUs (Intel Xeon).", "r²SCAN relaxation of the glass in our DFT code, 6 runs (113 atoms): 189 to 367 s each on 16 vCPUs (AMD EPYC).", "levels of the glass in our DFT code, once with HSE06 and twice with dielectric-dependent PBE0, 6 runs (113 atoms): 261 to 456 s each on 16 vCPUs (AMD EPYC, Intel Xeon).", "melt and quench of the insulator on the channel with PET-MAD, 10 runs (257 atoms): 576 to 1,178 s each on 16 vCPUs (AMD EPYC, Intel Xeon).", "r²SCAN relaxation of the stack in our DFT code, 10 runs (257 atoms): 259 to 619 s each on 16 vCPUs (AMD EPYC, Intel Xeon)."]}